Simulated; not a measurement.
{"formula": "Sr2CrWO6", "space_group": "I4/mmm", "property": "electronic permittivity and Born charges", "method": {"name": "HSE06 perturbation theory, with the ions held, on the structure from r²SCAN+U (U = 1 eV on Cr and 3 eV on W), in its magnetic order", "program": "dft", "known_error": "In our tests of HSE06 on 15 magnetic insulators, beside four in which it gave no value or didn't finish, the electronic permittivity was typically 6% from the measured one, and no crystal's mean error was much over 10%, except in two compounds of Eu, whose values were 20 and 51% too high, but no tested crystal had a moment on a 4d or 5d metal."}, "notes": ["The indices and the reflectance, at normal incidence, hold well below the gap and above the vibrations, and the polarisability is by Clausius and Mossotti's relation. A single permittivity is a mean over directions, and the single index and the reflectance follow from the mean electronic permittivity. The principal indices are listed lowest first, and the birefringence is their spread.", "Tensors have x along a and y in the plane of a and b, and a Born tensor is that of the atom at its site's listed position, with a row for each direction of the field. An element's sites are numbered in the structure's order.", "The values leave out spin–orbit coupling.", "The remaining notes are on the crystal's structure and ground state.", "The gap in r²SCAN+U may be too narrow, but a U on Mo or W can also open a gap in a crystal that is really a metal.", "The magnetic orders were compared without spin–orbit coupling, which is strong on W, and can change which is lowest.", "r²SCAN+U can choose the wrong magnetic order, or give one to a crystal that really has none."], "caution": "Some of these results are doubtful; see the notes after them.", "values": {"electronic_permittivity": 4.92, "refractive_index": 2.22, "principal_refractive_indices": [2.209, 2.224, 2.224], "birefringence": 0.015, "reflectance_below_the_gap": 0.143, "electronic_polarisability_Å3_per_formula_unit": 16.5, "electronic_permittivity_tensor": [[4.94, 0, 0], [0, 4.94, 0], [0, 0, 4.88]], "born_charges_e": [{"site": "Sr", "mean": 2.6, "tensor": [[2.58, 0, 0], [0, 2.58, 0], [0, 0, 2.64]]}, {"site": "Cr", "mean": 4.18, "tensor": [[4.38, 0, 0], [0, 4.38, 0], [0, 0, 3.8]]}, {"site": "W", "mean": 6.66, "tensor": [[6.19, 0, 0], [0, 6.19, 0], [0, 0, 7.6]]}, {"site": "O1", "mean": -2.71, "tensor": [[-1.63, 0, 0], [0, -1.63, 0], [0, 0, -4.86]]}, {"site": "O2", "mean": -2.66, "tensor": [[-3.12, -1.5, 0], [-1.5, -3.12, 0], [0, 0, -1.74]]}]}, "structure": {"cell": {"a": 5.614, "c": 7.72}, "sites": [["Sr", "4d", 0, 0.5, 0.25], ["Cr", "2a", 0, 0, 0], ["W", "2b", 0, 0, 0.5], ["O", "4e", 0, 0, 0.2539], ["O", "8h", 0.2483, 0.2483, 0]], "relaxed_in": "r²SCAN+U (U = 1 eV on Cr and 3 eV on W)", "starting_structure": "a calculated one from the Materials Project"}, "ground_state": {"method": "r²SCAN+U", "program": "dft", "energy_above_hull_meV_per_atom": 18, "magnetic_order": "antiferromagnetic"}, "notes_on_the_results": {"notes": ["Where the gap without exact exchange is narrow or closed, as it is here, HSE06's electronic permittivity can be far off.", "The structure's stability wasn't tested in HSE06. In r²SCAN+U a vibration at Γ is imaginary, at 96i cm⁻¹.", "The remaining notes are on the crystal's structure and ground state.", "The lowest calculated mixture of competing phases rests on the fitted energy of W, with which that metal's compounds are usually off by 0.1 eV for each of its atoms, and seldom by over 0.3. Alloys and other metal-rich compounds of W are left out in r²SCAN+U, and one of them might lower the mixture."]}, "run_times": {"this_property": ["HSE06 single point (20 atoms, 36 k-points, spin-polarised): 2.5 min on 16 vCPUs (AMD EPYC).", "HSE06 DFPT permittivity and Born charges with their ground state (20 atoms, 36 k-points, further k-points of its own for the field's response, spin-polarised): 3.3 min on 32 vCPUs (AMD EPYC).", "Together these used 2.4 vCPU-hours."]}}